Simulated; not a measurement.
{"property": "migration barrier of a dopant or an impurity", "host": "GaSb", "host_structure": "zinc-blende", "guest": "Ta", "defect": "interstitial Ta", "charge": 1, "unpaired_electrons": 2, "choice_of_charge": "A rough first look in r²SCAN tried the charges +2, +1 and 0. This one was taken as the lowest of those over part of the gap. It needn't be the stable one at a given Fermi level.", "definition": "The highest point of the lowest path that was found on which the guest can travel without end in at least one direction, counted from the defect's lowest form (a form is a relaxed local minimum), at a fixed charge and spin. As for diffusion in equilibrium, the path needn't pass through that form, though a guest that starts there has to get out of it first. The guest may take a host atom's site while that atom stays beside it (within 3.3 Å for the lowest form, unless the path has a lower one, and about 4.7 Å on the way, or 0.3 Å more in the larger cell). It leaves out the energy to form the defect, and any trapping at others.", "method": "Plane-wave PAW DFT in our DFT code, on the host's r²SCAN lattice, with the supercell fixed and all atoms free. Forms were relaxed from many starts and joined by climbing-image elastic bands, in r²SCAN at 420 eV, in 64 sites with 2×2×2 k-points. The search then went on from its low forms and hops in 128 sites with one mean-value k-point. In all it took 149 relaxations and 91 bands in r²SCAN. r²SCAN's barrier is from single points on the deciding structures, at 520 eV with 2×2×2 k-points. HSE06's adds to each of those the change from r²SCAN to HSE06 in the 64-site cell, where both relaxed the forms and the bands. HSE06 had no search of its own. The number of unpaired electrons was held, and a path on which it changes could be lower. A charged cell has a uniform background, and no correction, which would nearly cancel in a barrier. There is no zero-point, thermal, spin–orbit or added dispersion term.", "known_errors": "Against measured barriers of interstitials, r²SCAN missed 13 in covalent semiconductors, mostly silicon, by 0.11 eV on average (at worst 0.75 too low); 5 of H, Li and He in TiO₂, SnO₂ and In₂O₃ by 0.42 eV on average (at worst 1.15 too low); and 10 loosely measured ones, most in nitrides, by 0.43 eV on average (at worst 1.15 too low). HSE06 did about as well. None was of a halogen or in HfO₂, ZrO₂ or Al₂O₃, and a measured barrier can include trapping or be along a harder direction. The search can miss a lower form or path. A second one, with other random starts and twice the effort, moved 3 of 97 barriers by over 0.1 eV. VASP, on the same structures, came within 0.02 eV of 18 r²SCAN barriers of closed-shell defects in hosts with a gap, on average, and 0.11 at worst.", "doubts": ["Some of these results are doubtful; see the notes after them."], "migration_barrier_eV": {"r2SCAN": 1.32, "HSE06": null}, "r2SCAN_barrier_is_for_travel": "in all three dimensions", "why_null": {"HSE06": "Its elastic band in the smaller cell didn't converge to a saddle."}, "directions": {"about": "These are r²SCAN's as relaxed, and those by extent count from form A. Directions and planes are in the conventional cell, and stand for their equivalents, which together may span more dimensions than one path does. All but the lowest had a lighter search, and so are upper bounds.", "r2SCAN_barriers_by_extent_of_travel_eV": {"in all three dimensions": 1.25}, "if_it_never_rests_on_a_host_site": {"r2SCAN_barrier_eV": 1.25, "from_a_form_whose_r2SCAN_energy_is_eV": 0.0, "which_is": "Ta between the sites. Nearest to the guest are 4 Ga at 2.63 to 2.82 Å and 6 Sb at 3.06 to 3.16 Å."}}, "path": {"about": "Structures and energies here are r²SCAN's as relaxed, before the final single points, and energies count from form A. A letter stands for all of a form's copies by symmetry, and a hop may be taken either way. Up to five of the lowest forms are listed, with those on the path. Other atoms than those named may lie well off their sites.", "forms": {"A": {"r2SCAN_energy_eV": 0.0, "is": "Ta between the sites. Nearest to the guest are 4 Ga at 2.63 to 2.82 Å and 6 Sb at 3.06 to 3.16 Å."}, "B": {"r2SCAN_energy_eV": -0.03, "is": "Ta on a site of Ga, with a displaced Ga atom 2.6 Å from it. Nearest to the guest are 1 Ga at 2.64 Å and 4 Sb at 2.74 to 2.75 Å."}, "C": {"r2SCAN_energy_eV": 0.64, "is": "Ta on a site of Ga, with a displaced Ga atom 2.7 Å from it. Nearest to the guest are 4 Sb at 2.72 to 2.77 Å and 1 Ga at 2.74 Å."}, "D": {"r2SCAN_energy_eV": 0.82, "is": "Ta between the sites. Nearest to the guest are 1 Ga at 2.52 Å and 4 Sb at 2.70 to 2.96 Å."}, "E": {"r2SCAN_energy_eV": 1.01, "is": "Ta between the sites. Nearest to the guest are 1 Ga at 2.56 Å, 3 Sb at 2.77 to 2.79 Å, 2 Ga at 2.84 to 2.85 Å and 1 Sb at 3.14 Å."}}, "hops": [{"hop": 1, "between": ["A", "D"], "largest_moves": "Ta by 2.4 Å", "r2SCAN_energies_along_it_eV": [-0.03, 0.34, 1.25, 1.05, 0.98, 0.83], "is_the_highest": true, "its_moments_or_occupations_change_on_the_way": true}], "a_sequence_of_hops_that_repeats": [1, 1], "at_the_highest_saddle": "Nearest to the guest are 3 Ga at 2.56 to 2.78 Å and 3 Sb at 2.72 to 2.81 Å.", "r2SCAN_top_of_the_lowest_path_found_that_passes_through_B_as_relaxed_eV": 1.51}, "other_spins_with_energies_over_this_lowest_form": [{"unpaired_electrons": 0, "is_a_closed_shell": true, "lowest_form_eV": {"r2SCAN_in_the_smaller_cell": 0.23}, "top_of_its_path_eV": {"r2SCAN_in_the_smaller_cell": 1.75}}], "r2SCAN_as_relaxed_by_sites_in_the_supercell_eV": {"64": 1.3, "128": 1.28, "64, for the larger cell's form and saddle": 1.24}, "structures": {"about": "The cells are the host's r²SCAN ones. The atoms are those within 4.5 Å of the guest, in Å from it, as r²SCAN relaxed them. The saddle needn't lie beside the lowest form.", "space_group": "F-43m (216)", "conventional_cell_ang": [[6.132, 0.0, 0.0], [0.0, 6.132, 0.0], [0.0, 0.0, 6.132]], "supercell_ang": [[0.0, 12.265, 12.265], [12.265, 0.0, 12.265], [12.265, 12.265, 0.0]], "lowest_form": ["Ta 0.00 0.00 0.00", "Ga -1.50 -1.53 -1.53", "Ga 1.55 1.58 -1.61", "Ga 1.56 -1.61 1.58", "Ga -1.64 1.62 1.63", "Sb 3.06 0.03 0.04", "Sb 0.00 3.08 0.06", "Sb 0.00 0.05 3.08", "Sb -3.11 0.07 0.07", "Sb 0.04 -3.15 0.05", "Sb 0.04 0.05 -3.16"], "highest_saddle": ["Ta 0.00 0.00 0.00", "Ga 0.92 0.77 -2.26", "Sb -0.76 2.58 -0.40", "Ga -2.35 0.94 1.11", "Sb -0.63 -0.68 2.63", "Ga 0.96 -2.42 0.98", "Sb 2.64 -0.85 -0.44", "Ga -2.08 -2.25 -2.06", "Sb -3.65 -0.71 -0.54", "Sb -0.62 -0.79 -3.73", "Sb -0.61 -3.88 -0.57", "Ga 0.94 3.97 1.06", "Sb 2.44 2.33 2.52", "Ga 4.05 0.81 1.07", "Ga 0.96 0.85 4.13"]}, "notes_on_the_results": {"doubts": ["The search reached its limit of time before it had tried every likely hop, so a lower path is likelier than usual."]}, "warnings_in_any_run_including_those_set_aside": {"cutoff_below_recommended": "The cutoff of 420 eV is below the recommended 500 eV.", "changed_orbitals": "An atom's p, d or f electrons moved to other orbitals or atoms between two SCF runs.", "neb_electronic_states": "The barrier may be based on energies from two different electronic states.", "barrier_in_doubt": "The path is highest at an end point, so it has no barrier, to the accuracy of force_tolerance.", "neb_end_point": "The last end point has a residual force of 0.103 eV/Å, so the barrier from this end point is underestimated."}, "run_times": ["a first look at one charge, with several r²SCAN relaxations side by side, in our DFT code (65 atoms): 2,441 s on 16 vCPUs (AMD EPYC).", "a stretch of the search, which is many r²SCAN relaxations and elastic bands, in our DFT code, 6 runs (65 to 129 atoms): 6,040 to 7,272 s each on 32 vCPUs (AMD EPYC).", "r²SCAN single point, in our DFT code, 7 runs (65 atoms): 54 to 110 s each on 16 vCPUs (AMD EPYC).", "a stretch of the search, which is many r²SCAN relaxations and elastic bands, in our DFT code, 10 runs (65 atoms): 2,713 to 6,582 s each on 16 vCPUs (AMD EPYC).", "r²SCAN single point, at the higher cutoff and on the finer mesh, in our DFT code, 3 runs (129 atoms): 455 to 534 s each on 16 vCPUs (AMD EPYC, Intel Xeon).", "relaxations in r²SCAN and then in HSE06, in our DFT code, 2 runs (65 atoms): 1,033 to 1,306 s each on 16 vCPUs (AMD EPYC).", "elastic bands in r²SCAN and then in HSE06, with their ends' relaxations, in our DFT code, 2 runs (65 atoms): 2,228 to 3,473 s each on 32 vCPUs (AMD EPYC).", "HSE06 single point, in our DFT code (65 atoms): 954 s on 16 vCPUs (AMD EPYC)."]}